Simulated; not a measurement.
{"formula": "Rb2WBr4Cl2", "space_group": "C2/m", "property": "relaxed structure and formation energy", "method": {"name": "r²SCAN+U+rVV10 (U = 3 eV on W)", "program": "dft", "known_error": "On oxides and halides with a U in our tests, it missed measured formation enthalpies by 0.03 eV per atom and volumes by 2% on average. Its competing phases and elements may have used any of our builds. Put on one zero, their energies agreed within 0.13 meV per atom in nine of ten, but about one magnetic run in fifty ended in another state."}, "notes": ["A learned potential took the relaxation's first steps, and DFT finished it. No distortion of lower symmetry was looked for, except any that an order of spins or orbitals brings, so the crystal may be unstable against one.", "The values with spin–orbit coupling rest on a further run, with no atom moved and the spins started along c. All the others leave it out.", "The hull is built from a list of measured and predicted phases of these elements, in the same method. Most of those were relaxed by a learned potential and then loosely by DFT, which in a few left the potential's cell as it was.", "The energies of the metals with a U, and of O₂, F₂ and Cl₂, each have a shift that is fitted to measured formation enthalpies.", "The formation energy is relative to bcc Rb, W's fitted energy, solid Br₂ and Cl₂'s fitted energy.", "Our list of phases has no other structure of this formula, so none was compared.", "Its gap is called direct or indirect in the zone of the magnetic cell, which is twice as large as the crystal's primitive cell and folds its bands.", "The formation energy isn't corrected for spin–orbit coupling.", "The magnetic orders were compared without spin–orbit coupling, which is strong on W, and can change which is lowest.", "r²SCAN+U+rVV10 can choose the wrong magnetic order, or give one to a crystal that really has none."], "caution": "Some of these results are doubtful; see the notes after them.", "values": {"formation_energy_eV_per_atom": -1.401, "energy_above_hull_meV_per_atom": 24, "band_gap_eV": 1.4, "gap_is_direct": false, "least_direct_gap_eV": 1.49, "density_g_per_cm3": 4.51, "volume_Å3_per_atom": 30.51, "magnetic_order": "antiferromagnetic", "kind_of_order_is_decided_in_this_method": true, "net_moment_μB_per_formula_unit": 0.0, "band_gap_with_spin_orbit_eV": 1.41, "dimensions_of_bonding": 3, "is_polar": false, "nearest_neighbours_Å": {"W–Cl": 2.37, "W–Br": 2.57, "Rb–Cl": 3.4}, "neighbours": {"Rb": "3 Cl (1 at 3.40 and 2 at 3.66 Å) and 8 Br at 3.59 to 3.67 Å", "W": "2 Cl at 2.37 Å and 4 Br at 2.57 Å [WCl₂Br₄ octahedron]", "Br": "1 W at 2.57 Å and 4 Rb at 3.59 to 3.67 Å", "Cl": "1 W at 2.37 Å and 3 Rb (1 at 3.40 and 2 at 3.66 Å)"}, "lowest_mixture_of_other_formulas": [{"formula": "Rb2WBr6", "space_group": "Fm-3m", "share_of_atoms": 0.667, "formation_energy_eV_per_atom": -1.292, "structure_is_from": "the Materials Project"}, {"formula": "Rb2WCl6", "space_group": "Fm-3m", "share_of_atoms": 0.333, "formation_energy_eV_per_atom": -1.689, "structure_is_from": "the Materials Project"}], "energy_above_that_mixture_meV_per_atom": 24}, "structure": {"cell": {"a": 12.403, "b": 7.314, "c": 6.109, "beta": 97.67}, "sites": [["Rb", "4i", 0.3458, 0, 0.2283], ["W", "2a", 0, 0, 0], ["Br", "8j", 0.0976, 0.2484, 0.2501], ["Cl", "4i", 0.1466, 0, 0.789]], "relaxed_in": "r²SCAN+U+rVV10 (U = 3 eV on W)", "before_relaxation": {"source": "a calculated one from the Alexandria database", "space_group": "C2/m", "cell": {"a": 12.755, "b": 7.461, "c": 6.474, "beta": 97.13}, "sites": [["Rb", "4i", 0.3437, 0, 0.2172], ["W", "2a", 0, 0, 0], ["Br", "8j", 0.0927, 0.243, 0.2379], ["Cl", "4i", 0.1447, 0, 0.8014]]}}, "notes_on_the_results": {"notes": ["Occupations of the d shells' natural orbitals, out of 1 for each spin, with U = 3 eV on W: W, majority 0.99 × 2, 0.42, 0.41, 0.26 and minority 0.37 × 2, 0.18, 0.15, 0.14.", "The electrons with a U may settle in several states, and this is the lowest that a search found in this cell.", "The gap in r²SCAN+U+rVV10 may be too narrow, but a U on Mo or W can also open a gap in a crystal that is really a metal."]}, "run_times": {"relaxation_and_ground_state": ["The learned potential PET-MAD, first guess at the structure, which DFT may not use (9 atoms): 15 s on 4 vCPUs (AMD EPYC).", "r²SCAN+U+rVV10 single point, 7 runs (9 atoms): from 7 s (48 k-points, spin-polarised, light settings) to 18 s (48 k-points, spin-polarised) on 4 vCPUs, summing to 80 s.", "r²SCAN+U+rVV10 single point, 10 runs (spin-polarised): from 4 s (18 atoms, 12 k-points, light settings) to 27 s (18 atoms, 108 k-points) on 16 vCPUs, summing to 1.9 min.", "r²SCAN+U+rVV10 search for the lowest filling of the orbitals, 2 runs (spin-polarised, light settings): 25 s (18 atoms, 6 k-points) and 2.9 min (9 atoms, 8 k-points) on 4 vCPUs.", "r²SCAN+U+rVV10 relaxation (9 atoms, 48 k-points, spin-polarised, 7 steps): 18 s on 16 vCPUs (Intel Xeon).", "r²SCAN+U+rVV10 single point with band energies, 4 runs (18 atoms, spin-polarised): from 9 s (12 k-points, bands at 12 k-points) to 69 s (108 k-points, bands at 104 k-points) on 16 vCPUs, summing to 2.9 min.", "r²SCAN+U+rVV10+SOC single point with band energies (18 atoms, 12 k-points, bands at 12 k-points): 43 s on 16 vCPUs (Intel Xeon).", "Together these used 1.9 vCPU-hours."]}}